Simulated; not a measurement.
{"formula": "MnPd15Au4", "space_group": "P4/mmm", "property": "plasma frequency and Fermi velocity", "method": {"name": "r²SCAN", "program": "The DFT code and BoltzTraP2 26.3.1", "known_error": "In our tests on 28 metals, its plasma frequencies missed the measured ones by 13% in the median and were mostly too high, most of all in the magnets Fe and FeSn, at 1.7 and 2.6 times the measured."}, "notes": ["The sums over the Fermi surface are at 300 K, without spin–orbit coupling. The plasma frequency is Drude's, unscreened. All electrons are taken to have one mean free path λ, which isn't calculated. Correlations that make electrons heavier are left out.", "These are the figures of the magnetic order that is given, and can change much with that order.", "The remaining notes are on the crystal's structure and ground state.", "r²SCAN can give a metal moments that are too large, or that the real one lacks, and can choose the wrong order."], "caution": "Some of these results are doubtful; see the notes after them.", "values": {"plasma_frequency_eV": 5.19, "rms_fermi_velocity_1e5_m_per_s": 4.13, "resistivity_times_mean_free_path_1e-16_ohm_m2": 9.75, "lowest_plasma_frequency_eV": 4.92, "highest_plasma_frequency_eV": 5.31, "resistivity_times_mean_free_path_along_best_axis_1e-16_ohm_m2": 9.32, "resistivity_times_mean_free_path_along_worst_axis_1e-16_ohm_m2": 10.7, "spin_polarisation_of_current_percent": 28}, "structure": {"cell": {"a": 3.944, "c": 19.822}, "sites": [["Mn", "1a", 0, 0, 0], ["Pd", "1c", 0.5, 0.5, 0], ["Pd", "2e", 0, 0.5, 0.5], ["Pd", "2h", 0.5, 0.5, 0.1969], ["Pd", "2h", 0.5, 0.5, 0.3997], ["Pd", "4i", 0, 0.5, 0.096], ["Pd", "4i", 0, 0.5, 0.2985], ["Au", "2g", 0, 0, 0.1978], ["Au", "2g", 0, 0, 0.399]], "relaxed_in": "r²SCAN", "starting_structure": "a calculated one from the Alexandria database"}, "ground_state": {"method": "r²SCAN", "program": "dft", "energy_above_hull_meV_per_atom": 0, "magnetic_order": "ferromagnetic"}, "notes_on_the_results": {"notes": ["The plasma frequency is 5.31 eV in the ab plane and 4.92 along c, with a root mean square of 5.19.", "The resistivity times λ is 9.32 × 10⁻¹⁶ Ω m² in the ab plane and 10.7 along c, with a harmonic mean of 9.75.", "The mean plasma frequency is 4.14 eV for the majority spin and 3.12 eV for the minority spin, which add in squares. In these sums the two spins have 0.33 and 0.60 states per eV and atom, with root-mean-square velocities of 5.53 and 3.10 × 10⁵ m/s. With one relaxation time, the current's spin polarisation is 28%, in favour of the majority spin.", "A check of the slopes at some points suggests that the interpolation makes the plasma frequency about 4% too low."]}, "run_times": {"this_property": ["r²SCAN single point with band energies, 161 runs (20 atoms, 676 k-points, spin-polarised): from 57 s (bands at 208 k-points) to 6.3 min (bands at 207 k-points) on 16 vCPUs, summing to 7.0 h.", "BoltzTraP2, band interpolation and Boltzmann transport, 6 runs (20 atoms, 44 bands): from 13 s (44 irreducible k-points) to 1.7 min (3,125 irreducible k-points) on 4 vCPUs (AMD EPYC), summing to 3.5 min.", "BoltzTraP2, band interpolation and Boltzmann transport (20 atoms, 44 bands, 8,330 irreducible k-points): 7.0 min on 32 vCPUs (Intel Xeon).", "Together these used 116 vCPU-hours."]}}